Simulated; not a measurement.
{"formula": "Pt2AuAl4", "space_group": "C2/m", "property": "electric field gradients and quadrupole couplings", "method": {"name": "r²SCAN", "program": "dft", "known_error": "These runs use's own PAW data, which differ from the ground state's."}, "notes": ["The gradients are for atoms at rest. Vzz is the tensor's principal value of largest size. A coupling is the size of eQVzz/h, for the isotope's tabulated quadrupole moment Q (Stone, IAEA, INDC(NDS)-0833, 2021). A site's number counts its element's sites in the structure's order.", "Spin–orbit coupling is left out, which can move the gradients at and beside Pt and Au. In our tests it moved some heavy elements' by next to nothing, and Bi's in Bi₂Se₃ by over half.", "We haven't compared a gradient at Pt with measurement, so the known error doesn't cover it."], "caution": "Some of these results are doubtful; see the notes after them.", "values": {"sites": {"Pt": {"Vzz_1e21_V_per_m2": 29.8, "asymmetry": 0.92}, "Au": {"Vzz_1e21_V_per_m2": -38.5, "asymmetry": 0.55, "Vzz_axis": "towards a neighbouring Pt", "isotope": "197Au", "quadrupole_coupling_size_MHz": 509, "highest_NQR_line_MHz": 267}, "Al1": {"Vzz_1e21_V_per_m2": 1.84, "asymmetry": 0.46, "isotope": "27Al", "quadrupole_coupling_size_MHz": 6.51, "highest_NQR_line_MHz": 1.88}, "Al2": {"Vzz_1e21_V_per_m2": -1.41, "asymmetry": 0.32, "isotope": "27Al", "quadrupole_coupling_size_MHz": 5.02, "highest_NQR_line_MHz": 1.48}}}, "structure": {"cell": {"a": 7.323, "b": 3.614, "c": 9.38, "beta": 104.13}, "sites": [["Pt", "4i", 0.0951, 0, 0.3026], ["Au", "2a", 0, 0, 0], ["Al", "4i", 0.1809, 0, 0.585], ["Al", "4i", 0.36, 0, 0.1613]], "relaxed_in": "r²SCAN", "starting_structure": "a calculated one from the Alexandria database"}, "ground_state": {"method": "r²SCAN", "program": "dft", "energy_above_hull_meV_per_atom": 115, "magnetic_order": "none"}, "notes_on_the_results": {"notes": ["By Löwdin's projections in the DFT code, Au's d orbitals hold 9.57 electrons, and dxy + dx²−y² − (dxz + dyz)/2 − dz² is +0.04, with z along the axis of Vzz. These counts move charge from anions to cations, so they compare only between sites with like neighbours, and to about 0.03 electron. A positive imbalance makes Vzz more positive, but uneven p orbitals, which aren't counted, often outweigh it.", "The gradient at Pt is what is left of large parts that cancel.", "The gradient at Au is less sure than the known error says. Those of linear gold(I) were 11 to 38% too small, and those of square-planar gold(III) up to 1.9 mm/s off, most of all where the measured one is near zero.", "At Pt, Al1 and Al2, a coarser mesh of k-points may change the gradient by up to a quarter, or by 0.04 × 10²¹ V/m² where it is small.", "Where the asymmetry is near 1, Vzz's sign and axis say little."]}, "run_times": {"this_property": ["r²SCAN single point with electric field gradients (7 atoms, 3,630 k-points): 2.1 min on 4 vCPUs (Intel Xeon).", "r²SCAN single point with electric field gradients on a coarser k-mesh as a check (7 atoms, 1,600 k-points): 48 s on 4 vCPUs (Intel Xeon).", "r²SCAN single point (7 atoms, 784 k-points): 8 s on 16 vCPUs (AMD EPYC).", "Together these used 14 vCPU-minutes."]}}